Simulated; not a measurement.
{"formula": "Sc4Co2RuSn", "space_group": "R-3m", "property": "Mössbauer parameters", "of": {"nucleus": "119Sn"}, "method": {"name": "r²SCAN", "program": "dft", "known_error": "In our tests its isomer shifts missed 27 measured ones by 0.12 mm/s on average, and its splittings were typically a quarter off, and too large for tin(II)."}, "notes": ["The parameters are for atoms at rest. Velocities are for the γ ray of 23.87 keV. The splitting has the sign of eQVzz, for the excited level's tabulated quadrupole moment Q of −132 mb (Stone, IAEA, INDC(NDS)-0833, 2021).", "The hyperfine field rests on the calculated magnetic order, leaves out its orbital and dipolar parts, and isn't given as a value. At Sb in Pd₂MnSb it was 15% too large (Phys. Rev. C 13, OSTI 7362589).", "The isomer shift is against CaSnO₃ or SnO₂, from the density at the nucleus by a straight line that is fitted to the measured shifts of 27 sites. How well it ranks similar crystals hasn't been tested.", "Spin–orbit coupling is left out, which can move the gradients at and beside Sn. In our tests it moved some heavy elements' by next to nothing, and Bi's in Bi₂Se₃ by over half.", "The gradients are those of the magnetic state, whose order, uneven filling of the orbitals or slight distortion can give a site a gradient or an asymmetry that the structure's symmetry forbids.", "The remaining notes are on the crystal's structure and ground state.", "r²SCAN puts the magnetic metals Cr, Fe and Co too low in energy beside many of their compounds, so one that has been made can seem unstable, most of all where that element is among its competing phases.", "r²SCAN can give a metal moments that are too large, or that the real one lacks, and can choose the wrong order."], "values": {"sites": {"Sn": {"isomer_shift_mm_per_s": 1.76, "quadrupole_splitting_mm_per_s": 0.34, "Vzz_1e21_V_per_m2": -4.09, "asymmetry": 0, "Vzz_axis": "along c (towards a neighbouring Sc)", "contact_hyperfine_field_T": null}}}, "structure": {"cell": {"a": 4.645, "c": 22.868}, "sites": [["Sc", "6c", 0, 0, 0.1153], ["Sc", "6c", 0, 0, 0.3681], ["Co", "6c", 0, 0, 0.2482], ["Ru", "3a", 0, 0, 0], ["Sn", "3b", 0, 0, 0.5]], "relaxed_in": "r²SCAN", "starting_structure": "a calculated one from the Alexandria database"}, "ground_state": {"method": "r²SCAN", "program": "dft", "energy_above_hull_meV_per_atom": 31, "magnetic_order": "antiferromagnetic"}, "notes_on_the_results": {"notes": ["At Sn the calculation gives a contact hyperfine field of zero.", "By Löwdin's projections, Sn's valence shell holds 1.42 s and 3.54 p electrons, of which the p orbital along the axis of Vzz holds 1.20 electrons, and the two across it 1.17 each on average. These counts move charge from anions to cations, so they compare only between sites with like neighbours, and to about 0.03 electron. In our tests an imbalance of under 0.2 electron followed the gradient poorly. In a few test crystals an s electron was worth about +3.6 mm/s of shift, and a p electron −0.4."]}, "run_times": {"this_property": ["r²SCAN single point with electric field gradients, 2 runs (16 atoms, spin-polarised): 35 s (784 k-points) and 40 s (392 k-points) on 16 vCPUs.", "r²SCAN single point (16 atoms, 392 k-points, spin-polarised): 21 s on 16 vCPUs (AMD EPYC).", "Together these used 26 vCPU-minutes."]}}